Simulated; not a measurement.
{"material": "amorphous SiO₂/largely crystalline HfO₂ with an oxide layer of 50% Gd and 50% La", "family": "dipole layers between amorphous silica and largely crystalline hafnia", "design": {"dopant": "La", "codopant": "Gd", "share": 50}, "added_cations_1e14_per_cm2": {"Gd": 3.63, "La": 3.63}, "method": "Learned potentials made this structure. NEP89 quenched the two films, and PET-MAD relaxed them, and then, with every mass set to 25 u, melted the middle of the stack at 5000 K, held it at 3200 K for 4.5 ps, cooled it to 1400 K in 9 ps and then to 100 K, and relaxed it. r²SCAN in VASP at 420 eV (PAW, Γ point, dipole correction) then relaxed it for up to 12 steps, towards 0.12 eV/Å. Atoms tagged 0 stayed where the potentials put them, and those tagged 2 moved as one body. A threshold shift is the vacuum step of a blank, which is the same stack with a layer of HfO₂, less this stack's. The learned potential is poor for open 4f shells, so it melted Y in place of Gd, and only the DFT relaxation tells the two apart. There Gd is trivalent, with its 4f electrons held in the core, so their levels are left out of the gap. Our DFT code has no PAW file of Eu, Gd or Yb with 4f in the core, so VASP calculated these cells. The undoped ones are our DFT code's.", "check_against_measurements": "This method missed its check: for six elements, differences between mean shifts were 0.32 V off, where 0.25 was allowed and predicting no change gives 0.44. That supports a large change's direction, and not its size. The other quantities are unchecked. Measured with Gd alone, in other stacks: about −0.35 V from a cap of unknown dose, though +0.11 V without the gate's silicon overlayer (Caraveo-Frescas et al., Applied Physics Letters, 2012).", "limits": "There is no silicon channel, gate metal or fixed charge, and the layer was put at the interface by hand. The potentials have no explicit long-range electrostatics. PET-MAD's energies favour large dipoles more than r²SCAN's do, so it probably exaggerates differences between layers. The slab's free faces can set its gap. The melt's height is fixed by an assumed volume for each oxide, which the added thickness mostly repeats.", "note": "This is one small glass. Its step scatters from glass to glass by 0.6 to 1.2 V, depending on the layer, so only the mean of many is a prediction. A state's shares are of its weight inside VASP's PAW spheres, and another division would give other shares.", "zero_of_the_shifts": "The blank only adds HfO₂ to HfO₂, which should shift nothing, yet its vacuum step lies 0.26 ± 0.05 V from that of the stack with no layer, for an unknown cause. So the zero of these shifts is unsure by about that much, and those from the blank were mostly more negative than the measured ones.", "threshold_shift_of_all_cells_V": {"mean": -0.617, "standard_error": 0.077, "cells": 128, "mean_from_the_stack_with_no_layer": -0.352}, "r2SCAN": {"vacuum_step_hafnia_less_silica_eV": -1.806, "slab_gap_eV": 4.002, "highest_filled_state_shares": {"Si": 0.01, "O": 0.94, "Hf": 0.01, "Gd": 0.01, "La": 0.04}, "lowest_empty_state_shares": {"Si": 0.0, "O": 0.15, "Hf": 0.85, "Gd": 0.0, "La": 0.0}, "threshold_shift_V": 0.402, "largest_force_left_eV_per_angstrom": 0.51, "dopants": {"Gd": {"effective_coordination_number": 5.49, "oxygen_bond_angstrom": 2.311, "share_of_its_oxygens_on_Si": 0.26, "share_of_its_oxygens_on_Hf": 0.65}, "La": {"effective_coordination_number": 5.0, "oxygen_bond_angstrom": 2.431, "share_of_its_oxygens_on_Si": 0.56, "share_of_its_oxygens_on_Hf": 0.39}}, "Si_O_Si_bridges": 43, "oxygens_on_one_Si": 10, "O_O_bonds": 0}, "structure_from_the_learned_potentials": {"cell_angstrom": [10.5, 10.5, 29.0], "elements": "Si O Si O O Si Si O Si O O O O Si O Si O O O O Si O Si O O Si Si Si O O O O Si O O Si O O O Si O O O Si O Si O O O O O O O Si Si O O O O O O O Si Si Si O Si O O Si O O O Hf O O O Hf Hf O Hf O O O O O O O O O O Hf O O O Hf O O O Hf O O O O O Hf O O O Hf O Hf O Hf Hf O Hf O O O O O Hf Hf O Hf Hf O O O Hf O Hf Hf O O Hf O O O Hf O Hf Hf O O O Gd O O O O Gd O O La La La O Gd O O La Gd", "tags": "00001100011011111111101000011110101011010100110101001100111000000000110012211121221212212221111111212211222122122122121112221111221221122122211111111111111111111111", "positions_angstrom": [[4.75, 7.036, 8.583], [2.42, 5.132, 5.837], [0.911, 1.338, 6.102], [9.968, 1.146, 5.333], [8.254, 9.097, 11.371], [7.198, 5.554, 9.229], [4.015, 5.354, 6.215], [6.361, 6.863, 8.793], [9.177, 10.267, 5.766], [10.069, 7.963, 9.627], [7.442, 1.473, 12.593], [8.077, 5.046, 7.936], [3.188, 4.256, 10.208], [3.608, 0.54, 10.702], [5.905, 4.751, 9.802], [9.706, 8.524, 11.101], [3.98, 1.271, 12.101], [6.269, 8.649, 15.054], [4.474, 0.917, 9.373], [2.079, 8.638, 9.586], [1.784, 4.655, 9.376], [4.184, 5.686, 7.824], [3.083, 8.136, 10.807], [8.884, 2.545, 8.048], [4.571, 6.675, 5.427], [6.017, 2.934, 6.19], [1.333, 4.062, 6.431], [7.118, 2.156, 11.133], [0.976, 6.592, 17.745], [5.673, 2.912, 11.301], [3.894, 9.498, 11.101], [9.097, 10.41, 7.406], [9.401, 4.413, 10.845], [2.568, 8.235, 5.446], [2.041, 0.864, 10.414], [8.727, 3.839, 7.075], [0.368, 9.623, 11.56], [6.987, 1.226, 9.77], [7.56, 3.459, 5.985], [9.607, 6.128, 13.252], [10.188, 4.301, 6.438], [8.394, 3.151, 10.841], [1.618, 2.688, 5.596], [0.97, 7.788, 8.799], [1.505, 6.236, 9.02], [0.548, 0.699, 11.036], [4.386, 8.223, 7.523], [0.268, 1.639, 12.288], [6.209, 0.022, 7.442], [9.926, 0.806, 9.843], [0.701, 8.116, 7.264], [10.209, 9.089, 5.246], [0.349, 4.202, 10.099], [3.595, 1.198, 13.671], [6.171, 10.5, 5.812], [0.667, 1.459, 7.702], [8.413, 5.643, 10.335], [4.556, 4.991, 12.3], [4.114, 7.13, 10.051], [5.818, 1.536, 5.351], [7.659, 10.104, 5.236], [1.819, 3.884, 7.952], [4.148, 8.184, 5.9], [5.887, 1.155, 8.552], [1.2, 8.951, 5.96], [4.926, 4.071, 5.798], [9.696, 1.158, 8.292], [5.078, 9.391, 5.311], [9.818, 4.786, 12.37], [4.783, 4.256, 10.885], [1.77, 10.483, 5.972], [5.759, 2.565, 7.761], [4.114, 8.074, 19.433], [4.256, 2.592, 23.34], [0.256, 9.596, 21.751], [6.637, 4.323, 20.131], [4.187, 0.806, 19.81], [5.407, 9.614, 19.576], [6.922, 7.842, 22.237], [4.265, 9.964, 17.491], [4.259, 6.09, 23.338], [3.113, 0.842, 23.761], [9.026, 5.771, 18.827], [5.555, 7.84, 23.709], [2.522, 7.868, 15.581], [0.258, 6.094, 21.751], [5.507, 9.594, 21.753], [6.438, 6.201, 18.077], [0.304, 4.342, 23.706], [8.032, 2.592, 21.948], [8.035, 6.092, 21.946], [3.582, 4.333, 17.128], [6.616, 7.845, 20.106], [8.479, 7.323, 16.569], [4.184, 4.373, 19.363], [5.034, 6.26, 19.565], [9.679, 0.613, 19.352], [1.065, 4.363, 19.963], [8.363, 4.342, 23.759], [0.308, 6.234, 19.616], [5.504, 2.593, 21.752], [3.115, 7.843, 23.76], [1.621, 9.618, 18.028], [1.501, 7.81, 20.147], [0.253, 2.591, 21.748], [9.508, 2.591, 23.336], [3.112, 4.343, 23.764], [3.966, 2.398, 17.746], [5.554, 4.341, 23.709], [9.511, 9.591, 23.339], [6.703, 0.852, 20.056], [9.508, 6.091, 23.336], [0.306, 0.843, 23.708], [7.63, 4.37, 18.35], [1.671, 4.342, 22.235], [2.785, 9.593, 21.949], [2.824, 0.826, 18.31], [5.507, 6.092, 21.752], [1.604, 0.849, 20.111], [7.79, 4.629, 16.36], [3.784, 6.242, 17.805], [8.365, 0.844, 23.763], [4.258, 9.592, 23.338], [6.921, 0.842, 22.238], [9.539, 8.176, 19.446], [0.424, 9.585, 19.678], [7.943, 7.671, 18.403], [6.498, 2.696, 18.056], [2.782, 2.593, 21.95], [2.786, 6.091, 21.949], [5.215, 2.627, 19.605], [5.555, 0.844, 23.71], [1.671, 0.841, 22.234], [2.578, 7.825, 17.49], [1.921, 4.497, 16.115], [8.033, 9.592, 21.955], [1.673, 7.842, 22.235], [6.85, 9.48, 18.007], [8.364, 7.839, 23.763], [0.306, 7.843, 23.707], [6.921, 4.342, 22.235], [9.144, 3.044, 18.517], [5.702, 10.212, 16.037], [0.298, 2.466, 19.485], [2.465, 0.047, 13.959], [2.468, 7.52, 12.163], [7.364, 0.875, 15.955], [6.731, 6.478, 15.585], [4.764, 4.841, 15.585], [9.95, 7.464, 12.367], [4.896, 0.877, 14.628], [10.125, 9.957, 14.368], [10.21, 5.253, 16.193], [9.591, 3.253, 15.098], [2.895, 2.627, 14.072], [2.992, 5.043, 13.882], [0.644, 1.635, 14.512], [8.077, 9.811, 13.484], [0.343, 6.194, 14.335], [7.934, 1.043, 18.215], [1.304, 2.085, 17.849], [8.162, 6.09, 13.966], [7.456, 2.964, 14.728], [1.358, 8.616, 13.809]]}, "structure_after_r2SCAN": {"cell_angstrom": [10.5, 10.5, 29.0], "elements": "Si O Si O O Si Si O Si O O O O Si O Si O O O O Si O Si O O Si Si Si O O O O Si O O Si O O O Si O O O Si O Si O O O O O O O Si Si O O O O O O O Si Si Si O Si O O Si O O O Hf O O O Hf Hf O Hf O O O O O O O O O O Hf O O O Hf O O O Hf O O O O O Hf O O O Hf O Hf O Hf Hf O Hf O O O O O Hf Hf O Hf Hf O O O Hf O Hf Hf O O Hf O O O Hf O Hf Hf O O O Gd O O O O Gd O O La La La O Gd O O La Gd", "tags": "00001100011011111111101000011110101011010100110101001100111000000000110012211121221212212221111111212211222122122122121112221111221221122122211111111111111111111111", "positions_angstrom": [[4.75, 7.036, 8.583], [2.42, 5.132, 5.837], [0.911, 1.338, 6.102], [9.968, 1.146, 5.333], [8.193, 9.286, 11.234], [7.209, 5.562, 9.216], [4.015, 5.354, 6.215], [6.361, 6.863, 8.793], [9.177, 10.267, 5.766], [10.045, 8.086, 9.522], [7.398, 1.354, 12.493], [8.077, 5.046, 7.936], [3.19, 4.333, 10.302], [3.514, 0.58, 10.596], [5.927, 4.722, 9.794], [9.636, 8.739, 10.942], [3.806, 1.472, 11.908], [5.354, 8.797, 14.332], [4.473, 0.875, 9.327], [2.104, 8.648, 9.528], [1.796, 4.661, 9.382], [4.184, 5.686, 7.824], [3.055, 8.162, 10.78], [8.884, 2.545, 8.048], [4.571, 6.675, 5.427], [6.017, 2.934, 6.19], [1.333, 4.062, 6.431], [7.164, 2.154, 11.107], [0.382, 6.703, 17.162], [5.78, 3.017, 11.477], [3.752, 9.571, 11.171], [9.097, 10.41, 7.406], [9.416, 4.434, 10.861], [2.568, 8.235, 5.446], [1.979, 0.903, 10.199], [8.727, 3.839, 7.075], [0.371, 9.752, 11.446], [6.973, 1.288, 9.746], [7.56, 3.459, 5.985], [9.259, 6.424, 12.989], [10.188, 4.301, 6.438], [8.429, 3.161, 10.872], [1.618, 2.688, 5.596], [0.97, 7.788, 8.799], [1.484, 6.237, 9.039], [0.533, 0.817, 10.93], [4.386, 8.223, 7.523], [0.305, 1.853, 12.09], [6.209, 0.022, 7.442], [9.834, 0.836, 9.831], [0.701, 8.116, 7.264], [10.209, 9.089, 5.246], [0.392, 4.218, 10.169], [3.224, 1.508, 13.43], [6.171, 10.5, 5.812], [0.667, 1.459, 7.702], [8.437, 5.647, 10.298], [4.646, 5.136, 12.335], [4.149, 7.195, 10.06], [5.818, 1.536, 5.351], [7.659, 10.104, 5.236], [1.819, 3.884, 7.952], [4.148, 8.184, 5.9], [5.887, 1.155, 8.552], [1.2, 8.951, 5.96], [4.926, 4.071, 5.798], [9.696, 1.158, 8.292], [5.078, 9.391, 5.311], [9.736, 4.974, 12.37], [4.841, 4.332, 10.95], [1.77, 10.483, 5.972], [5.759, 2.565, 7.761], [3.442, 8.203, 18.839], [3.544, 2.787, 22.62], [-0.456, 9.791, 21.032], [5.99, 4.528, 19.404], [3.482, 0.972, 19.211], [4.683, 9.774, 18.911], [6.21, 8.037, 21.517], [3.565, 10.112, 16.976], [3.547, 6.286, 22.619], [2.401, 1.038, 23.042], [8.344, 5.982, 17.889], [4.843, 8.036, 22.99], [2.287, 7.964, 15.248], [-0.454, 6.289, 21.032], [4.795, 9.79, 21.034], [5.716, 6.345, 17.379], [-0.409, 4.537, 22.987], [7.32, 2.787, 21.228], [7.323, 6.287, 21.227], [2.863, 4.448, 16.577], [5.937, 8.026, 19.407], [7.464, 7.842, 15.739], [3.531, 4.444, 18.808], [4.388, 6.346, 18.921], [8.982, 0.864, 18.779], [0.297, 4.569, 19.249], [7.651, 4.537, 23.04], [-0.477, 6.46, 18.908], [4.792, 2.788, 21.033], [2.402, 8.038, 23.041], [0.923, 9.795, 17.406], [0.765, 8.02, 19.439], [-0.459, 2.786, 21.029], [8.796, 2.786, 22.616], [2.4, 4.538, 23.044], [3.298, 2.523, 17.151], [4.842, 4.536, 22.989], [8.799, 9.786, 22.62], [5.999, 1.048, 19.354], [8.795, 6.286, 22.617], [-0.406, 1.038, 22.989], [6.901, 4.563, 17.56], [0.959, 4.537, 21.516], [2.072, 9.788, 21.23], [2.129, 0.971, 17.707], [4.795, 6.287, 21.032], [0.899, 1.043, 19.426], [7.072, 4.849, 15.587], [3.026, 6.286, 17.38], [7.653, 1.039, 23.044], [3.546, 9.788, 22.618], [6.209, 1.037, 21.518], [8.81, 8.381, 18.625], [-0.336, 9.778, 18.972], [7.168, 7.826, 17.619], [5.84, 2.852, 17.274], [2.07, 2.788, 21.231], [2.073, 6.286, 21.23], [4.565, 2.732, 18.9], [4.842, 1.039, 22.991], [0.959, 1.037, 21.515], [1.961, 7.963, 17.129], [1.258, 4.485, 15.494], [7.321, 9.788, 21.236], [0.961, 8.037, 21.516], [6.068, 9.656, 17.365], [7.652, 8.034, 23.043], [-0.407, 8.039, 22.988], [6.208, 4.537, 21.516], [8.484, 3.299, 17.805], [5.026, 10.256, 15.496], [-0.412, 2.666, 18.806], [2.252, 0.268, 13.847], [2.364, 7.448, 12.053], [6.876, 0.648, 15.333], [5.929, 6.56, 14.652], [4.034, 5.041, 15.117], [9.942, 7.624, 12.115], [4.526, 1.418, 14.434], [9.869, 10.091, 14.232], [9.608, 5.072, 15.801], [8.889, 3.134, 14.796], [2.434, 2.906, 13.647], [2.467, 5.221, 13.315], [0.188, 1.833, 14.358], [7.79, 9.556, 13.5], [-0.296, 6.543, 14.302], [7.295, 1.192, 17.509], [0.605, 2.234, 17.167], [7.696, 6.639, 13.245], [6.639, 2.815, 14.247], [1.098, 8.814, 13.614]]}, "run_times": ["melt and quench of 2 cells with the learned potential PET-MAD, 64 runs (164 atoms): 2,233 to 5,214 s each on 4 vCPUs (AMD EPYC, Intel Xeon).", "r²SCAN relaxation in VASP, 128 runs (164 atoms): 1,324 to 6,794 s each on 16 vCPUs (AMD EPYC, Intel Xeon).", "HSE06 single point in VASP, 4 runs (164 atoms): 1,535 to 2,508 s each on 16 vCPUs (AMD EPYC)."]}